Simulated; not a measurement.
{"formula": "NaCeO2", "space_group": "I4_1/amd", "property": "Bader charges", "method": {"name": "r²SCAN+U (U = 1 eV on Ce), with Bader's analysis of the density", "program": "our DFT code", "known_error": "In our tests on over 100 crystals, our DFT code's and VASP's mean charges of an element differed by 0.01 e in the median, and by about 0.3 e at most, in perchlorates, where our DFT code's match a calculation with all the electrons."}, "notes": ["A Bader charge is not an oxidation state: in a salt it's usually smaller, and in an alloy it also counts how the atoms share the space.", "Our own script averages the atoms' charges, and gives any maximum of the density on a bond between two like atoms of a non-metal or metalloid to those atoms.", "The remaining notes are on the crystal's structure and ground state.", "In our tests on UO₂, CeO₂ and CeF₃, the gap in r²SCAN+U was about 1 to 3 eV too narrow (against the measured gaps in Chen and Kaltsoyannis, J. Phys. Chem. C 126, 11426, 2022; Lukens et al., Chemical Science, 2023; and Itoh et al., Journal of Luminescence, 2009).", "r²SCAN+U can choose the wrong magnetic order, or give one to a crystal that really has none."], "caution": "The crystal's structure or ground state is in some doubt; see the notes after the results.", "values": {"mean_charges_e": {"Na": 0.86, "Ce": 2.03, "O": -1.45}, "mean_basin_volumes_Å3": {"Na": 8.9, "Ce": 18.5, "O": 17.7}}, "structure": {"origin_choice": 2, "cell": {"a": 4.776, "c": 11.037}, "sites": [["Na", "4a", 0, 0.75, 0.125], ["Ce", "4b", 0, 0.25, 0.375], ["O", "8e", 0, 0.25, 0.1555]], "relaxed_in": "r²SCAN+U (U = 1 eV on Ce)", "starting_structure": "a calculated one from the Materials Project"}, "ground_state": {"method": "r²SCAN+U", "program": "our DFT code", "energy_above_hull_meV_per_atom": 0, "magnetic_order": "antiferromagnetic"}, "notes_on_the_results": {"notes": ["The remaining notes are on the crystal's structure and ground state.", "Learned potentials relaxed some other structures of this formula and put them higher, and DFT didn't calculate them, so one may still be lower."]}, "run_times": {"this_property": ["Our DFT code, r²SCAN+U single point with Bader charges (8 atoms, 288 k-points, spin-polarised): 40 s on 4 vCPUs (AMD EPYC)."]}}